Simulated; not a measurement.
{"formula": "NbPt3", "space_group": "P2_1/m", "property": "an error bar on a formation energy", "method": {"name": "BEEF-vdW's ensemble, starting from the crystal as relaxed in r²SCAN", "program": "VASP 6.6.1", "settings": {"compare": "elements"}, "run_in": "BEEF-vdW", "as_run": ["Energies in BEEF-vdW, by VASP. Each spread is one standard deviation over its ensemble of functionals, with the structures and densities held.", "The crystal was relaxed again in BEEF-vdW, without spin, as its ground state had no moments, and its volume grew by 3.2%."], "by_quantity": ["formation energy: BEEF-vdW, with its ensemble's spread"], "in_general": "The crystal, its elements and competing phases are relaxed in BEEF-vdW, which has an ensemble of variants (Wellendorff et al., 2012). All variants are GGAs with the same dispersion, so their spread misses shared errors. Of our 124 nonmagnetic compounds, 65% had a measured enthalpy within one spread. BEEF-vdW's formation enthalpies averaged 0.18 eV per atom too shallow for insulators, 0.12 for carbides, nitrides and borides, and about right for intermetallics. VASP gives the energies, their parts, forces and stresses, and ASE makes the ensemble's members from the parts. Our own scripts step the structures to their minima, take differences between phases, and work out the members' spread and shares."}, "notes": ["Energies in BEEF-vdW, by VASP. Each spread is one standard deviation over its ensemble of functionals, with the structures and densities held.", "It wasn't set against any competing phase."], "values": {"formation_energy_in_BEEF-vdW_in_eV_per_atom": -0.64, "spread_of_the_formation_energy_over_BEEF-vdW's_ensemble_in_eV_per_atom": 0.1}, "structure": {"cell": {"a": 4.897, "b": 5.568, "c": 9.343, "beta": 100.69}, "sites": [["Nb", "2e", 0.1199, 0.25, 0.3779], ["Nb", "2e", 0.287, 0.25, 0.8725], ["Pt", "2e", 0.7076, 0.25, 0.1283], ["Pt", "2e", 0.8919, 0.25, 0.6246], ["Pt", "4f", 0.2085, 0.0015, 0.1226], ["Pt", "4f", 0.381, 0.501, 0.6259]], "relaxed_in": "r²SCAN", "starting_structure": "a calculated one from the Materials Project"}, "notes_on_the_results": {"notes": ["The crystal was relaxed again in BEEF-vdW, without spin, as its ground state had no moments, and its volume grew by 3.2%.", "Formation energy: −0.640 eV per atom, with a spread of 0.100, from bcc Nb (space group Im-3m) and fcc Pt (space group Fm-3m, ferromagnetic in BEEF-vdW, unlike the real metal)."], "on_the_method": {"uncertainty_of_the_calculation": {"formation energy": "0.1 eV per atom"}}}, "run_times": {"this_calculation": ["VASP, BEEF-vdW single point, 2 runs (16 atoms): 66 s (24 k-points, light settings) and 7.4 min (192 k-points) on 32 vCPUs (AMD EPYC).", "The learned potential PET-OMat, finite-difference Hessian to precondition DFT's relaxation (16 atoms): 10 s on 4 vCPUs (AMD EPYC).", "VASP, BEEF-vdW relaxation (16 atoms, 90 k-points, 4 steps): 11 min on 32 vCPUs (AMD EPYC).", "VASP, BEEF-vdW single point with its error ensemble (16 atoms, 192 k-points): 4.8 min on 32 vCPUs (Intel Xeon).", "VASP, BEEF-vdW single point with its error ensemble, 2 runs (1 atom, 19×19×19 k-mesh): 22 s and 28 s (spin-polarised) on 16 vCPUs.", "Together these used 13 vCPU-hours."]}}